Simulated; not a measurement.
{"material": "I4/mmm TiAl₃(112) on Fd-3m Bi₂Ru₂O₇(100)", "family": "joints between two conductors", "design": {"substrate": "Bi2Ru2O7", "film": "TiAl3", "fit": 1}, "method": "One abrupt interface between two stoichiometric slabs in vacuum, at 0 K, with the film strained to the substrate. Indices are on the axes of each space group's standard setting. Each crystal was relaxed beforehand in r²SCAN+rVV10 in VASP. The learned potential PET-MAD ranked its faces and endings, and with D3 chose the arrangement, and but for magnetic metals and some other magnets set the film's thinning and inner displacements and each slab's far face, which DFT holds as they are. r²SCAN+rVV10 in our DFT code (PAW, 480 eV, dipole correction) relaxed up to 6 Å on each side of the interface, and the same atoms of each slab alone, for up to three pairs of endings. The values are those of the pair with the highest work of separation less the cost of its two cuts, which is the potential's less what the bare slabs gain in DFT. That pair's bare substrate is then looked up in a table, made once beforehand, of the slabs that this library's calculations relaxed for the same cut of that face. The lowest in the same cell and on the same k-mesh is taken, unless one on another mesh, or in a smaller cell that tiles this one, is clearly lower. Any with more paired anions is passed over. The table's slab is run as it stands, in this cell and on this k-mesh, and here it's 0.13 J/m² lower than the search's own. So the work of separation, the substrate's bare levels and the contact potential are that slab's. The bare film is the search's own, and may not be its lowest.", "check_against_measurements": {"summary": "The works were compared with published values for 30 pairs. The 6 pairs of solid elements, whose values rest on estimated surface energies, were 0.27 J/m² off (root mean square), but the 24 of a metal on a carbide, nitride or boride, mostly measured as liquid drops and then raised by 28% (the median by which the solid metals' calculated surface energies exceed their liquids' measured surface tensions), were 1.3 J/m² too high on average, and their differences hardly beat predicting none (1.15 against 1.26 J/m²). The work functions of 41 faces, nearly all of elements, were 0.31 eV off, and 0.11 eV too low on average. Works between other compounds, and the distance, are unchecked. About a fifth of the library was added after this comparison: most of its magnets, ordered alloys and semimetals, every crystal of over 24 atoms, and those with Pr, Nd or a noble gas.", "properties": {"work of separation": {"bar": "missed, with an error in a change of 1.18 J/m², against a bar of 0.45 and 1.44 for predicting no change", "least_change_taken_as_resolved": "1.45 J/m²"}, "contact potential": {"bar": "missed, with an error in a change of 0.41 eV, against a bar of 0.30 and 0.82 for predicting no change", "least_change_taken_as_resolved": "0.45 eV"}}}, "warnings": ["Nothing tests how far the two crystals would react in time, or whether this interface could be grown. Other faces, endings or oxygen contents can give very different values."], "caution": "Some of these results are doubtful; see the notes after them.", "substrate": {"formula": "Bi2Ru2O7", "space_group": "Fd-3m", "lattice_lengths_A": [10.266, 10.266, 10.266], "face": "(100)", "cells_in_the_ending": 1, "outer_planes_before_relaxing": "BiRu, O at 0.8 Å, O₅ at 1.3 Å, O at 1.8 Å (the cut goes through a plane of Bi₂Ru₂, and leaves it partly filled, with BiRu)", "on_the_relaxed_bare_face": "each element's outermost atom lies at a depth of 0.0 Å for O, 0.9 Å for Bi and 1.4 Å for Ru", "bare_work_function_eV": 4.9}, "film": {"formula": "TiAl3", "space_group": "I4/mmm", "lattice_lengths_A": [3.816, 3.816, 8.548], "face": "(112)", "cells_in_the_ending": 1, "outer_planes_before_relaxing": "TiAl₃, TiAl₃ at 2.3 Å", "on_the_relaxed_bare_face": "each element's outermost atom lies at a depth of 0.0 Å for Al and 0.2 Å for Ti", "note": "The lattice lengths are the unstrained crystal's, and the bare levels the strained film's.", "bare_work_function_eV": 4.25}, "fit": "2 cells of TiAl₃(112) on 1 of Bi₂Ru₂O₇(100), with [1-31] along [011], in 52.7 Å² and 103 atoms; the film is strained by +1.6% and −4.9% in the plane and +0.1% along its normal", "values": {"work_of_separation_J_per_m2": 3.31, "shortest_distance_across_A": 1.76, "contact_potential_eV": -0.65}, "standard_errors": {}, "definitions": {"work_of_separation_J_per_m2": "The energy to part the interface into two relaxed slabs, with the film still strained.", "shortest_distance_across_A": "The shortest distance between an atom of the substrate and one of the film.", "contact_potential_eV": "The film's work function less the substrate's, on the bare faces that join."}, "search": ["the learned potential PET-MAD, with D3's dispersion, relaxed 32 placings, and has a work of separation of 3.61 J/m² for this one, against its own bare slabs", "Bi₂Ru₂O₇ ends, before relaxing and in one cell of its face, in BiRu, O at 0.8 Å, O₅ at 1.3 Å, O at 1.8 Å (the cut goes through a plane of Bi₂Ru₂, and leaves it partly filled, with BiRu)", "TiAl₃ ends, before relaxing and in one cell of its face, in TiAl₃, TiAl₃ at 2.3 Å"], "other_endings": [], "bonding": "shortest distance across 1.76 Å (Al–O, the film's atom first); contacts within 1.17 times their covalent radii and 0.7 Å of both atoms' shortest: Al–O 19.0 per nm² at 1.76–1.97 Å, Ti–O 1.9 per nm² at 1.95 Å, Al–Ru 3.8 per nm² at 2.54–2.55 Å, Ti–Bi 1.9 per nm² at 2.66 Å, Al–Bi 1.9 per nm² at 3.07 Å", "structure": {"cell_A": [[7.259, 0.0, 0.0], [0.0, 7.259, 0.0], [0.0, 0.0, 40.32]], "symbols": "Bi Ru O O O O O O O Bi Bi Ru Ru O O O O O O O Bi Bi Ru Ru O O O O O O O Bi Bi Ru Ru O O O O O O O Bi Bi Ru Ru O O O O O O O Bi Ru Ti Al Al Al Ti Al Al Al Ti Al Al Al Ti Al Al Al Ti Al Al Al Ti Al Al Al Ti Al Al Al Ti Al Al Al Ti Al Al Al Ti Al Al Al Ti Al Al Al Ti Al Al Al", "substrate_atoms": 55, "positions_from_the_learned_potential_A": [[3.63, 1.24, 7.27], [7.26, 5.7, 7.49], [0.0, 3.84, 7.85], [3.63, 3.27, 7.75], [1.57, 5.96, 8.32], [5.62, 1.46, 8.29], [1.64, 1.47, 8.29], [5.68, 5.96, 8.31], [3.63, 0.12, 9.08], [1.82, 3.44, 9.21], [5.44, 3.44, 9.21], [5.44, 0.01, 9.72], [1.82, 0.02, 9.73], [0.0, 7.24, 10.47], [0.0, 3.59, 10.65], [2.11, 1.55, 10.91], [5.12, 5.89, 11.02], [2.14, 5.89, 11.02], [5.15, 1.55, 10.91], [3.63, 3.64, 11.57], [0.0, 5.42, 12.09], [0.0, 1.89, 12.14], [3.63, 1.87, 12.18], [3.63, 5.42, 12.17], [3.63, -0.0, 12.98], [0.0, -0.0, 13.45], [5.11, 2.15, 13.45], [2.15, 5.11, 13.45], [5.11, 5.11, 13.45], [2.15, 2.15, 13.45], [-0.0, 3.63, 13.93], [5.4, 7.2, 14.66], [1.82, 7.23, 14.66], [1.79, 3.64, 14.7], [5.49, 3.63, 14.72], [3.63, 3.71, 15.66], [3.62, 7.15, 16.32], [5.79, 5.12, 15.89], [1.58, 2.17, 16.0], [5.79, 2.08, 16.12], [1.46, 5.14, 16.05], [0.08, 0.03, 16.44], [3.67, 1.99, 17.12], [3.34, 5.33, 17.32], [7.11, 5.51, 17.2], [0.19, 1.79, 17.32], [7.12, 3.67, 18.0], [2.33, 4.56, 20.6], [0.99, 5.69, 18.91], [6.56, 0.97, 19.03], [1.73, 2.32, 18.82], [5.48, 5.77, 18.43], [3.45, 0.04, 19.48], [5.28, 3.53, 19.47], [1.33, 0.42, 19.39], [3.46, 3.26, 32.94], [1.5, 1.59, 33.05], [0.71, 4.23, 33.02], [2.48, 6.01, 33.02], [2.63, 0.46, 30.76], [4.48, 2.24, 30.7], [3.54, 4.99, 30.73], [1.73, 3.17, 30.73], [1.85, 4.87, 28.45], [0.04, 3.05, 28.44], [2.76, 2.15, 28.45], [4.58, 3.96, 28.45], [1.07, 2.02, 26.16], [2.89, 3.83, 26.16], [5.61, 2.93, 26.16], [3.79, 1.11, 26.17], [3.96, 2.78, 23.94], [2.15, 0.96, 23.87], [1.26, 3.68, 23.71], [2.97, 5.56, 23.89], [6.47, 3.83, 21.83], [0.93, 5.8, 21.09], [3.62, 4.2, 21.77], [1.03, 3.87, 19.43], [7.09, 6.88, 32.94], [5.13, 5.22, 33.05], [4.33, 0.6, 33.02], [6.11, 2.38, 33.02], [6.26, 4.09, 30.76], [0.85, 5.87, 30.7], [7.17, 1.36, 30.73], [5.36, 6.8, 30.73], [5.48, 1.24, 28.45], [3.67, 6.68, 28.44], [6.39, 5.78, 28.45], [0.95, 0.33, 28.45], [4.7, 5.65, 26.16], [6.52, 0.2, 26.16], [1.98, 6.56, 26.16], [0.17, 4.74, 26.17], [0.27, 6.43, 23.76], [5.68, 4.67, 24.05], [4.82, 0.06, 23.92], [6.66, 1.92, 23.94], [3.14, 0.02, 21.4], [5.27, 1.5, 21.78], [0.77, 1.5, 21.59], [5.26, 7.12, 19.53]], "relaxed_positions_A": [[3.63, 1.24, 7.27], [7.26, 5.7, 7.49], [0.0, 3.84, 7.85], [3.63, 3.27, 7.75], [1.57, 5.96, 8.32], [5.62, 1.46, 8.29], [1.64, 1.47, 8.29], [5.68, 5.96, 8.31], [3.63, 0.12, 9.08], [1.82, 3.44, 9.21], [5.44, 3.44, 9.21], [5.44, 0.01, 9.72], [1.82, 0.02, 9.73], [0.0, 7.24, 10.47], [0.0, 3.59, 10.65], [2.11, 1.55, 10.91], [5.12, 5.89, 11.02], [2.14, 5.89, 11.02], [5.15, 1.55, 10.91], [3.63, 3.64, 11.57], [0.0, 5.42, 12.09], [0.0, 1.89, 12.14], [3.63, 1.87, 12.18], [3.63, 5.42, 12.17], [3.63, 0.0, 12.98], [0.0, 0.0, 13.45], [5.11, 2.15, 13.45], [2.15, 5.11, 13.45], [5.11, 5.11, 13.45], [2.15, 2.15, 13.45], [0.0, 3.63, 13.93], [5.41, 7.28, 14.65], [1.81, 7.16, 14.7], [1.78, 3.62, 14.7], [5.48, 3.63, 14.73], [3.63, 3.63, 15.59], [3.61, 7.15, 16.29], [5.67, 5.12, 16.02], [1.54, 2.18, 15.99], [5.74, 2.07, 16.07], [1.46, 5.13, 16.05], [0.05, 0.01, 16.43], [3.64, 1.93, 17.16], [3.59, 5.24, 17.21], [7.12, 5.52, 17.27], [0.13, 1.79, 17.27], [7.1, 3.66, 18.0], [2.21, 4.23, 20.66], [0.96, 5.65, 19.1], [6.47, 1.05, 19.01], [1.71, 2.24, 18.7], [5.5, 5.79, 18.52], [3.43, 0.11, 19.56], [5.3, 3.45, 19.55], [1.31, 0.42, 19.46], [3.38, 3.25, 33.02], [1.41, 1.59, 33.14], [0.62, 4.23, 33.1], [2.4, 6.01, 33.1], [2.55, 0.46, 30.85], [4.4, 2.24, 30.78], [3.46, 4.99, 30.81], [1.65, 3.17, 30.81], [1.77, 4.87, 28.53], [-0.04, 3.05, 28.53], [2.68, 2.14, 28.53], [4.49, 3.96, 28.53], [0.99, 2.02, 26.25], [2.8, 3.83, 26.24], [5.53, 2.93, 26.25], [3.71, 1.11, 26.25], [3.88, 2.78, 23.94], [2.06, 0.96, 23.95], [1.17, 3.7, 23.84], [2.87, 5.58, 23.92], [6.41, 3.87, 21.93], [1.05, 5.71, 21.07], [3.6, 4.42, 21.76], [1.03, 3.76, 19.38], [7.01, 6.88, 33.02], [5.04, 5.22, 33.14], [4.25, 0.6, 33.1], [6.03, 2.38, 33.1], [6.18, 4.08, 30.85], [0.77, 5.87, 30.78], [7.09, 1.36, 30.81], [5.28, 6.8, 30.81], [5.4, 1.24, 28.53], [3.59, 6.68, 28.53], [6.31, 5.77, 28.53], [0.86, 0.33, 28.53], [4.62, 5.65, 26.25], [6.43, 0.2, 26.24], [1.9, 6.56, 26.25], [0.08, 4.74, 26.25], [0.18, 6.42, 23.76], [5.59, 4.67, 24.12], [4.76, 0.05, 24.0], [6.62, 1.91, 24.04], [3.16, 0.14, 21.48], [5.37, 1.43, 21.86], [0.8, 1.57, 21.66], [5.24, 7.17, 19.58]], "largest_force_eV_per_A": 0.065}, "notes_on_the_results": {"warnings": ["The joined cell has rearranged, moving an atom of O in Bi₂Ru₂O₇ by 2.6 Å and an atom of Al in TiAl₃ by 2.8 Å, and another search could end elsewhere.", "The crystals have begun to react or mix, and the values include that. These atoms have lost at least half of their shortest bonds to their own crystal, and are bonded to the other: 1 O of Bi₂Ru₂O₇ (from Bi to Al) and 2 Al of TiAl₃ (from Al to O).", "Alone, the slab of Bi₂Ru₂O₇ has rearranged, moving an atom of O by 2.1 Å. Its bare levels are that slab's, and the work is measured against it.", "The method joins the film to the table's slab again only where under 0.5 J/m² of work is left, so this joined cell is the search's own, and may not be the lowest. A lower one would have a higher work, and could have another line-up and dipole.", "The comparison with measurements had each search's own bare slabs and joined cell, so it doesn't test a work that is found this way."]}, "run_times": ["structure search with the learned potential PET-MAD and D3 (103 atoms): 356 s on 16 vCPUs (AMD EPYC).", "r²SCAN+rVV10 relaxation of a slab in our DFT code, 3 runs (48 to 103 atoms): 49 to 312 s each on 16 vCPUs (Intel Xeon).", "r²SCAN+rVV10 single point of a slab in our DFT code, 3 runs (48 to 103 atoms): 38 to 401 s each on 16 vCPUs (Intel Xeon).", "r²SCAN+rVV10 single point of the table's slab in our DFT code (55 atoms): 68 s on 16 vCPUs (AMD EPYC)."]}